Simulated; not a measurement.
{"formula": "Y3Rh7Si4", "space_group": "C2/m", "property": "orbital make-up of the electronic states", "method": {"name": "r²SCAN, with Löwdin's projections of the states", "program": "our DFT code", "known_error": "In our tests on 61 crystals, our DFT code and VASP agreed within 0.05 eV on a centre and 1 point on a share nine times in ten, but another choice of orbitals often changes a share by 10 to 60% of itself, and typically moves a centre by 0.1 eV, or by 0.3 for an early metal's d and 0.7 for a metal's p."}, "notes": ["Our DFT code projects the states on free atoms' orbitals, made orthogonal by Löwdin's method, and our own script averages over energy, so counts and shares are approximate.", "A shell's centre is the mean energy of the middle 80% of its filled states, over all its element's atoms, and its marks are the means around their 10% and 90% points. Its count includes its share of the bonds, so a formally empty shell has one too.", "Energies are from the Fermi level, and states are counted down to −12 eV, or −17 for Y 4d and Si 3p. A shell may have gaps between its marks, so its centre is a mean and needn't be a level. Weight in a distant band can pull a mark far out, and the centre too.", "Densities of states are of both spins, and are converged to about 5%, except beside narrow peaks and in dips. Those at the Fermi level are averaged over about 0.1 eV, so beside a steep edge they take in its tail.", "The rest of the states lies in shells that aren't named, such as most elements' outer s, or in no orbital, as between the atoms. Most metals' empty p shells aren't projected on, so their neighbours' counts and shares take in part of that weight.", "The d shell of Y is wide enough to take in part of the neighbours' states, so its weight in the filled states and at the Fermi level can be too high."], "values": {"filled_shells": {"Y 4d": {"electrons_per_atom": 2.1, "centre_eV": -2.89, "lower_mark_eV": -7.1, "upper_mark_eV": -0.6}, "Rh 4d": {"electrons_per_atom": 8.4, "centre_eV": -2.79, "lower_mark_eV": -4.8, "upper_mark_eV": -1.1}, "Si 3p": {"electrons_per_atom": 2.7, "centre_eV": -3.83, "lower_mark_eV": -5.5, "upper_mark_eV": -1.0}}, "states_at_the_fermi_level_per_eV_per_atom": 0.36, "mean_states_per_eV_per_atom_in_ranges_from_the_fermi_level": {"−1.5 to 0 eV": 0.74, "−0.3 to 0 eV": 0.32, "0 to 0.3 eV": 0.4, "0 to 1.5 eV": 0.46}, "shares_at_the_fermi_level_percent": {"Rh 4d": 46, "Y 4d": 22, "Si 3p": 20, "the rest": 12}, "states_at_the_fermi_level_per_eV_per_atom_of_its_element": {"Y 4d": 0.38, "Rh 4d": 0.33, "Si 3p": 0.25}}, "structure": {"cell": {"a": 15.109, "b": 3.986, "c": 9.153, "beta": 125.01}, "sites": [["Y", "2a", 0, 0, 0], ["Y", "4i", 0.3312, 0, 0.336], ["Rh", "2c", 0, 0, 0.5], ["Rh", "4i", 0.1645, 0, 0.4214], ["Rh", "4i", 0.304, 0, 0.9531], ["Rh", "4i", 0.4955, 0, 0.7296], ["Si", "4i", 0.1132, 0, 0.8366], ["Si", "4i", 0.3338, 0, 0.7186]], "relaxed_in": "r²SCAN", "starting_structure": "a calculated one from the Alexandria database"}, "ground_state": {"method": "r²SCAN", "program": "our DFT code", "energy_above_hull_meV_per_atom": 39, "magnetic_order": "none"}, "notes_on_the_results": {"notes": ["Within 1.5 eV of the Fermi level the density of states, per eV and atom and averaged over about 0.1 eV, is highest (1.35) at the lower end of that range. Within 1.5 eV of the Fermi level it is lowest (0.31) at −0.10 eV."]}, "run_times": {"this_property": ["Our DFT code, r²SCAN single point with density of states (14 atoms, 10×10×10 k-mesh, 18×18×18 k-mesh for the density of states): 9.0 min on 16 vCPUs (AMD EPYC)."]}}